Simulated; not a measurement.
{"formula": "ZnS", "space_group": "P3m1", "property": "Pockels effect", "method": {"name": "r²SCAN perturbation theory for χ⁽²⁾, the Raman tensors, the Born charges and the vibrations at Γ, in a clamped cell at 0 K and at low optical frequency", "program": "The DFT code, with our own scripts for combining those by Veithen, Gonze and Ghosez's formula", "known_error": "The error of these figures isn't known, since our tests against measurement counted no such run."}, "notes": ["The remaining notes are on the crystal's structure and ground state.", "The gap in r²SCAN is typically 20 to 30% too narrow, by our tests."], "caution": "Some of these results are doubtful; see the notes after them.", "structure": {"cell": {"a": 3.809, "c": 43.626}, "sites": [["Zn", "1a", 0, 0, 0], ["Zn", "1a", 0, 0, 0.143], ["Zn", "1a", 0, 0, 0.286], ["Zn", "1a", 0, 0, 0.5715], ["Zn", "1a", 0, 0, 0.7144], ["Zn", "1b", "1/3", "2/3", 0.0714], ["Zn", "1b", "1/3", "2/3", 0.2145], ["Zn", "1b", "1/3", "2/3", 0.4287], ["Zn", "1b", "1/3", "2/3", 0.643], ["Zn", "1b", "1/3", "2/3", 0.8572], ["Zn", "1c", "2/3", "1/3", 0.3573], ["Zn", "1c", "2/3", "1/3", 0.5002], ["Zn", "1c", "2/3", "1/3", 0.7858], ["Zn", "1c", "2/3", "1/3", 0.9287], ["S", "1a", 0, 0, 0.0535], ["S", "1a", 0, 0, 0.1966], ["S", "1a", 0, 0, 0.3395], ["S", "1a", 0, 0, 0.625], ["S", "1a", 0, 0, 0.7679], ["S", "1b", "1/3", "2/3", 0.125], ["S", "1b", "1/3", "2/3", 0.2681], ["S", "1b", "1/3", "2/3", 0.4823], ["S", "1b", "1/3", "2/3", 0.6966], ["S", "1b", "1/3", "2/3", 0.9108], ["S", "1c", "2/3", "1/3", 0.4108], ["S", "1c", "2/3", "1/3", 0.5537], ["S", "1c", "2/3", "1/3", 0.8393], ["S", "1c", "2/3", "1/3", 0.9822]], "relaxed_in": "r²SCAN", "starting_structure": "a calculated one from the Materials Project"}, "values": {"largest_r_pm_per_V": null, "largest_n3r_pm_per_V": null, "largest_n3r_over_the_permittivity_along_the_field_pm_per_V": null}, "ground_state": {"method": "r²SCAN", "program": "dft", "energy_above_hull_meV_per_atom": 0, "magnetic_order": "none"}, "notes_on_the_results": {"notes": ["This run failed a check, so its figures are only in these notes, as calculated, and aren't given as values. The program's own bound on the numerical error of its third-order response, in r²SCAN, stayed over a quarter of the largest entry on the meshes that were tried.", "The electrons' response keeps r²SCAN's own gap, which is about 2.7 eV on its k-mesh, though a mesh can miss the band edges. The cell is clamped, as above its acoustic resonances, so the part that a piezoelectric strain adds is left out.", "r in pm/V, with its electrons' and its ions' parts in brackets, and x along a and z along c: r₃₃ = −2.02 (−1.55, −0.48), r₁₃ = +0.98 (+0.70, +0.28), r₅₁ = +0.97 (+0.69, +0.27), r₂₂ = 0.00 (0.00, 0.00), and symmetry gives the rest.", "The largest coefficient for any polarisation of the light and direction of the field is 2.02 pm/V, for light polarised along c and a field along c. The clamped permittivity along that field is 8.62.", "Of that coefficient, taken as positive, the electrons give +1.55 pm/V and the ions +0.48. The ions' largest part comes from the vibration at 272 cm⁻¹ (+0.47 pm/V, with its kinetic energy 67% on S and 33% on Zn).", "The electrons' refractive index n at low frequency is 2.325 for light polarised across c and 2.334 along it. A field E changes the refractive index n by −n³rE/2.", "The product n³r reaches 25.7 pm/V, for about the same light and field as r.", "The ratio of n³r to the clamped permittivity along the field reaches 2.98 pm/V, for about the same light and field as r.", "The k-points, the basis and the real-space grids leave an error of up to about 149% of the largest entry of χ⁽²⁾ or of the Raman tensors. That is the program's own bound, whose part from the k-points was 2 to 25 times the true error in our tests."]}, "run_times": {"this_property": ["r²SCAN DFPT Raman tensors and χ⁽²⁾ with their ground state, 2 runs (28 atoms, 36 k-points, 144-point k-mesh for the field's response in a reduced basis): 45 to 46 min each on 32 vCPUs.", "r²SCAN DFPT Γ-point phonons, permittivity and Born charges with their ground state (28 atoms, 49 k-points, 144-point k-mesh for the field's response in a reduced basis): 22 min on 16 vCPUs (AMD EPYC).", "Together these used 54 vCPU-hours."]}}